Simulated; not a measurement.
{"material": "amorphous Zr₅₈Hf₄₂ oxynitride with 30% N", "nominal_atomic_percent": {"Hf": 15.33, "N": 19.05, "O": 44.44, "Zr": 21.17}, "how_its_cells_were_made": "The learned potential PET-MAD-S 1.6 cooled 6 melts of about 101 atoms (starting temperature 4300 to 4500 K) at 94 to 300 K/ps, with its pressure corrected to DFT's, to 45% of their starting temperature, and then to 300 K in a few ps. VASP, in r²SCAN+rVV10 without spin, then relaxed each glass's atoms and volume at 0 K. Springs kept the hot anions from pairing. So fast a quench leaves more disorder than a real glass has, and the composition may really crystallise or unmix.", "cells": 6, "density": {"method": "The volume that VASP's r²SCAN+rVV10 gave after the learned potential's quench.", "known_error": "It was 4% from the measured density (root mean square) in 45 oxide glasses and dense films.", "g_per_cm3": 7.47}, "thermal_conductivity": {"method": "Calculated by the harmonic theory of Allen and Feldman, in r²SCAN+rVV10 without spin, by our plane-wave PAW DFT code. That relaxed each cell's atoms again at its volume, to 0.003 eV/Å, and found its force constants by perturbation theory, at 500 eV and Γ. They were interpolated to 4×4×4 wavevectors, with the long-ranged forces of the Born charges. A mode's diffusivity sums its couplings to the others by the heat flux, and we gave that sum's delta function a Gaussian's standard deviation of 1.1 to 1.2 meV, which is four spacings of the lower half of the modes. The modes have Bose–Einstein statistics, and the structure is frozen at every temperature. Anharmonicity, the long free paths of sound waves, any electrons' heat and a film's interfaces are left out.", "known_error": "It usually reads low, and it failed its check on films. For about 55 bulk oxide glasses at room temperature, it gave a median 0.8 of the measured value, and 0.65 to 1.1 for eight in ten. About a quarter of those were measured as diffusivities, which we multiplied by our own heat capacities. For 19 oxide and nitride films the median was 0.8 too, but that range was 0.5 to 1.6, and it predicted the changes between one laboratory's films no better than assuming none. In–Zn and In–Ga–Zn oxides read 0.45 to 0.75, and no oxide of Hf or Zr could be checked. Other temperatures are nearly unchecked, and the cold values can be much lower still, as Si₃N₄'s was at 100 K.", "numerical_tests": "In tests on three to fourteen oxide cells each, other k-points, a higher cutoff or HSE06 moved the value at 300 K by under 2%. Twice the atoms moved Al₂O₃'s by 2%, and SiO₂'s by −1 ± 8%. VASP's force constants, with our own sum, agreed within 3% in two cells.", "at_300_k_w_per_m_k": 0.915, "its_standard_error_over_the_cells": 0.02, "by_cell_at_300_k_w_per_m_k": {"1": 0.887, "2": 0.878, "3": 0.87, "4": 0.912, "5": 1.0, "6": 0.938}, "thermal_diffusivity_at_300_k_mm2_per_s": 0.366, "by_temperature_w_per_m_k": {"100 K": 0.438, "150 K": 0.618, "200 K": 0.752, "250 K": 0.847, "300 K": 0.915, "400 K": 0.998, "500 K": 1.04, "600 K": 1.07}}, "minimum_thermal_conductivity": {"method": "Cahill and Pohl's formula, for comparison, with the speeds of sound from Voigt's averages of VASP's r²SCAN+rVV10 elastic constants. For those a learned potential proposed how the ions follow a strain.", "known_error": "For about 75 oxides and nitrides, the value at 300 K was a median 1.0 times the measured one, and 0.7 to 1.6 for eight in ten. Such cells' Young's moduli average about a fifth under the measured ones, so the speeds are probably a tenth low.", "longitudinal_and_transverse_speeds_km_per_s": [5.43, 2.84], "at_300_k_w_per_m_k": 1.0, "at_high_temperature_w_per_m_k": 1.1}, "thermodynamics": {"method": "Our harmonic sums over the same r²SCAN+rVV10 modes of our DFT code, at constant volume.", "known_error": "They weren't checked against measurements. They leave out anharmonicity, expansion, the glass transition and the configurational entropy.", "heat_capacity_j_per_g_k": {"100 K": 0.135, "150 K": 0.206, "200 K": 0.263, "250 K": 0.304, "300 K": 0.335, "400 K": 0.373, "500 K": 0.395, "600 K": 0.408}, "vibrational_entropy_at_300_k_j_per_k_and_mole_of_atoms": 19.5, "zero_point_energy_mev_per_atom": 68.1}, "vibrations": {"method": "Our sums over the same harmonic r²SCAN+rVV10 modes and Allen–Feldman diffusivities of our DFT code, with the cells pooled. A participation ratio is 1 where all atoms share a mode's energy equally.", "known_error": "They weren't checked against measurements. In four cells of various glasses, VASP's wavenumbers agreed within about 5 cm⁻¹ (root mean square). So small a cell describes the lowest band poorly, and overstates a localised mode's participation ratio.", "columns": ["per cent of the modes", "their mean diffusivity in mm²/s", "per cent of the conductivity at 300 K", "their mean participation ratio at Γ", "per cent of the infrared intensity at Γ, by the Born charges of every cell"], "by_wavenumber_per_cm": {"0 to 50": [1.4, 1.059, 5.2, 0.14, 0.2], "50 to 100": [6.7, 0.523, 12.4, 0.22, 0.7], "100 to 150": [9.9, 0.417, 14.5, 0.26, 1.5], "150 to 200": [9.0, 0.403, 12.4, 0.32, 3.4], "200 to 250": [8.4, 0.353, 9.7, 0.36, 6.6], "250 to 300": [8.1, 0.308, 7.8, 0.37, 10.2], "300 to 350": [7.2, 0.301, 6.4, 0.36, 15.6], "350 to 400": [7.1, 0.325, 6.4, 0.34, 17.8], "400 to 450": [7.3, 0.338, 6.4, 0.34, 13.0], "450 to 500": [7.1, 0.332, 5.7, 0.33, 9.8], "500 to 550": [7.0, 0.284, 4.4, 0.32, 7.9], "550 to 600": [5.7, 0.28, 3.2, 0.3, 5.1], "600 to 650": [3.8, 0.268, 1.8, 0.26, 2.8], "650 to 700": [3.6, 0.287, 1.7, 0.28, 1.5], "700 to 750": [3.7, 0.239, 1.3, 0.22, 1.6], "750 to 800": [2.6, 0.175, 0.6, 0.14, 1.4], "800 to 850": [1.1, 0.07, 0.1, 0.05, 0.7], "850 to 900": [0.3, 0.083, 0.0, 0.03, 0.4]}}, "dielectric_response": {"method": "Perturbation theory in r²SCAN+rVV10 by our DFT code, on a shifted 2×2×2 mesh, with the ions' part from the harmonic modes at Γ. One soft mode can dominate that part in a cell, so these are medians over every cell.", "known_error": "These weren't themselves checked against measurements. In 356 oxide cells both constants were a median 2% above those of a method in VASP, whose static constant erred by about 25% against measured oxides. That one was 1.6 to 1.8 times too high for five of nine films with much La or Zr, and only 0.4 to 0.6 of the four highest measured constants, those of Nb₂O₅, SrTa₂O₆, LaLuO₃ and a bismuth borate.", "electronic_dielectric_constant": 5.69, "static_dielectric_constant": 26.0, "mean_born_charges_e": {"Hf": 5.0, "N": -3.36, "O": -2.72, "Zr": 5.06}}, "notes_on_the_results": {"remarks": ["1 of the 6 melts showed Bragg peaks at first, and ended amorphous only when cooled again, faster."]}, "run_times": ["r²SCAN+rVV10 relaxation, perturbation theory with a field and Allen–Feldman sums in our DFT code, 6 runs (96 to 104 atoms): 641 to 842 s each on 16 vCPUs (AMD EPYC)."]}